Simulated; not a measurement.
{"formula": "Y2Au15In2", "space_group": "R-3m", "property": "optical response and colour of a metal", "method": {"name": "r²SCAN", "program": "dft", "known_error": "In our tests on 21 metals, its reflectance near 633 nm missed the measured one by 4 percentage points in the median, but by 19 to 28 in copper, TiN and AuAl₂, and in an earlier test by 38 in VN."}, "notes": ["The spectrum is that of independent particles, without local fields or spin–orbit coupling. The free electrons' damping isn't calculated, but taken as 0.1 eV. The transitions between bands are smeared by 0.1 eV, and their lifetimes, which would smooth peaks and dips, are left out.", "A reflectance is a flat surface's at normal incidence, and the colour is that of its mirror reflection in daylight. They and ε are means over polarisations. The film is free-standing and has that mean ε, and the sunlight is AM1.5G. The sphere is far smaller than the wavelength, and a value for a range is a mean over photon energy.", "r²SCAN puts the filled d bands of Au too high, so any transitions from them begin too low, in a true metal by some tenths of an eV.", "The lowest plasmon is taken as the first energy at which ε₁ rises through zero with an ε₂ under 2, or under 5 if that zero is sharp."], "caution": "The crystal's structure or ground state is in some doubt; see the notes after the results.", "structure": {"cell": {"a": 9.363, "c": 14.981}, "sites": [["Y", "6c", 0, 0, 0.3428], ["Au", "9d", 0.5, 0, 0.5], ["Au", "18f", 0.2987, 0, 0], ["Au", "18h", 0.1796, 0.8204, 0.2011], ["In", "6c", 0, 0, 0.103]], "relaxed_in": "r²SCAN", "starting_structure": "a guess, made by putting other elements into a known structure and scaling its cell"}, "values": {"unscreened_plasma_energy_of_free_electrons_eV": 4.41, "least_unscreened_plasma_energy_over_polarisations_eV": 4.21, "polarisation_of_plasmon_and_onset": "none, as they are those of the mean ε", "lowest_plasmon_eV": null, "interband_onset_eV": null, "reflectance_percent": {"450 nm": 50, "550 nm": 61, "633 nm": 68, "650 nm": 69}, "permittivity_at_633_nm": {"ε1": -11, "ε2": 12}, "interband_ε2": {"0.5 eV": 133, "0.75 eV": 84, "1 eV": 51, "1.25 eV": 30, "1.5 eV": 20, "2 eV": 11, "3 eV": 9.9, "5 eV": 4.8}, "plasmonic_quality_−ε1/ε2_at_633_nm": 0.94, "colour_CIELAB": {"L*": 82, "a*": 1, "b*": 10, "C*": 10}, "sunlight_absorbed_by_an_opaque_piece_percent": 30, "daylight_through_a_10_nm_film_percent": 35, "width_of_hyperbolic_range_eV": 0.0, "absorption_of_a_small_sphere_in_water_um2_per_um3": {"400 to 700 nm": 23, "700 to 1350 nm": 3.3}, "mean_interband_ε2_from_800_to_2500_nm": 59}, "ground_state": {"method": "r²SCAN", "program": "dft", "energy_above_hull_meV_per_atom": 99, "magnetic_order": "none"}, "notes_on_the_results": {"notes": ["The free electrons' plasma energy is 4.41 eV (4.5 across c and 4.2 along c). The mean ε₁ first rises through zero at 10.01 eV, but with an ε₂ of 2.2 that is too damped to count as a plasmon. With such a loss a zero counts only if its width is under a fifth of its energy, and this one's width is 8.10 eV. The mean ε has no plasmon up to 22 eV.", "The mean ε₂ of the transitions between bands is already over 1 at 0.3 eV, the lowest energy that is looked at, so no onset is given.", "At 633 nm, by axis, ε is −13 + 12i across c and −6.1 + 12i along c. Depending on the polarisation, it reflects 73% across c and 58% along c, a contrast of 15 points.", "The absorption of a small sphere of it in water has no strong, clear peak between 0.5 and 5 eV, but rises to 95 μm² per μm³ by 5 eV. The sphere's plasmon needs ε₁ near −3.5 and a small ε₂.", "The remaining notes are on the crystal's structure and ground state.", "The crystal's relaxation moved far from the starting structure."]}, "run_times": {"this_property": ["r²SCAN single point with independent-particle optics (19 atoms, 175 k-points, 287 bands, k·p interpolation between the k-points): 6.4 min on 4 vCPUs (Intel Xeon)."]}}